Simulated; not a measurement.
{"formula": "Y3Cu5", "space_group": "Cmcm", "property": "optical response and colour of a metal", "method": {"name": "r²SCAN", "program": "dft", "known_error": "In our tests on 21 metals, its reflectance near 633 nm missed the measured one by 4 percentage points in the median, but by 19 to 28 in copper, TiN and AuAl₂, and in an earlier test by 38 in VN."}, "notes": ["The spectrum is that of independent particles, without local fields or spin–orbit coupling. The free electrons' damping isn't calculated, but taken as 0.1 eV. The transitions between bands are smeared by 0.1 eV, and their lifetimes, which would smooth peaks and dips, are left out.", "A reflectance is a flat surface's at normal incidence, and the colour is that of its mirror reflection in daylight. They and ε are means over polarisations. The film is free-standing and has that mean ε, and the sunlight is AM1.5G. The sphere is far smaller than the wavelength, and a value for a range is a mean over photon energy.", "r²SCAN puts the filled d bands of Cu too high, so any transitions from them begin too low, in a true metal by some tenths of an eV.", "The lowest plasmon is taken as the first energy at which ε₁ rises through zero with an ε₂ under 2, or under 5 if that zero is sharp. The strongest peak of energy loss can lie far higher. Over 8 eV ε₁ often grazes zero, so the plasmon can be many eV wide, and another zero could have counted. Its energy hasn't been tested against measurement."], "values": {"unscreened_plasma_energy_of_free_electrons_eV": 3.19, "least_unscreened_plasma_energy_over_polarisations_eV": 2.3, "polarisation_of_plasmon_and_onset": "along a", "lowest_plasmon_eV": 12.97, "interband_onset_eV": null, "reflectance_percent": {"450 nm": 46, "550 nm": 63, "633 nm": 71, "650 nm": 72}, "permittivity_at_633_nm": {"ε1": -12, "ε2": 12}, "interband_ε2": {"0.5 eV": 103, "0.75 eV": 73, "1 eV": 49, "1.25 eV": 35, "1.5 eV": 24, "2 eV": 11, "3 eV": 9.0, "5 eV": 5.3}, "plasmonic_quality_−ε1/ε2_at_633_nm": 1.1, "colour_CIELAB": {"L*": 83, "a*": 2, "b*": 16, "C*": 16}, "sunlight_absorbed_by_an_opaque_piece_percent": 33, "daylight_through_a_10_nm_film_percent": 40, "width_of_hyperbolic_range_eV": 0.0, "absorption_of_a_small_sphere_in_water_um2_per_um3": {"400 to 700 nm": 26, "700 to 1350 nm": 3.8}, "mean_interband_ε2_from_800_to_2500_nm": 53}, "structure": {"cell": {"a": 4.118, "b": 9.96, "c": 14.628}, "sites": [["Y", "4c", 0, 0.1261, 0.25], ["Y", "8f", 0, 0.4069, 0.1009], ["Cu", "4c", 0, 0.8337, 0.25], ["Cu", "8f", 0, 0.1133, 0.0404], ["Cu", "8f", 0, 0.2959, 0.6031]], "relaxed_in": "r²SCAN", "starting_structure": "a calculated one from the Open Quantum Materials Database"}, "ground_state": {"method": "r²SCAN", "program": "dft", "energy_above_hull_meV_per_atom": 6, "magnetic_order": "none"}, "notes_on_the_results": {"notes": ["The free electrons' plasma energy is 3.19 eV (4.1 along a, 2.3 along b and 3.0 along c). The plasmon is given for light polarised along a, where the crystal conducts best. With the transitions between bands, the lowest plasmon lies at 12.97 eV, where that polarisation's ε₁ rises through zero and ε₂, with the free electrons' part, is 0.60.", "Up to 8 eV, the mean ε₂ of the transitions between bands has a local peak of 9.2 at 2.8 eV. For light polarised along a, the ε₂ of the transitions between bands is already over 1 at 0.3 eV, the lowest energy that is looked at, so no onset is given. A clear window, in which it stays under 1 just above the plasmon, is looked for only where the plasmon lies under 5 eV.", "At 633 nm, depending on the polarisation, it reflects 72% along a, 73% along b and 67% along c, a contrast of 6 points.", "The absorption of a small sphere of it in water has no strong, clear peak between 0.5 and 5 eV, but rises to 97 μm² per μm³ by 5 eV. The sphere's plasmon needs ε₁ near −3.5 and a small ε₂.", "From 5.79 eV to 6.34 eV, ε₁ is negative for one polarisation and positive for another, and that is the widest of several such stretches. But to count as hyperbolic it has to be larger in size than ε₂ in both, and no such range is 0.05 eV wide. Within that stretch it comes nearest at 6.12 eV, where ε is −0.95 + 3.5i along a, −1.3 + 3.8i along b and 0.67 + 4.5i along c."]}, "run_times": {"this_property": ["r²SCAN single point with independent-particle optics (16 atoms, 288 k-points, 144-point k-mesh for the optics, 247 bands, k·p interpolation between the k-points): 51 s on 16 vCPUs (Intel Xeon)."]}}